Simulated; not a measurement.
{"formula": "Ta2Co3P", "space_group": "P6_3/mmc", "property": "electric field gradients and quadrupole couplings", "method": {"name": "r²SCAN", "program": "dft", "known_error": "In our tests on 74 crystals, none a known magnet or with a U, 83 quadrupole couplings lay typically 10% from the measured ones, but small ones can be far off, and in four salts with nearly degenerate d orbitals Fe's Mössbauer splittings were mostly 1.6 to 3 times too large."}, "notes": ["The gradients are for atoms at rest. Vzz is the tensor's principal value of largest size. A coupling is the size of eQVzz/h, for the isotope's tabulated quadrupole moment Q (Stone, IAEA, INDC(NDS)-0833, 2021).", "Spin–orbit coupling is left out, which can move the gradients at and beside Ta. In our tests it moved some heavy elements' by next to nothing, and Bi's in Bi₂Se₃ by over half.", "The gradients are those of the magnetic state, whose order, uneven filling of the orbitals or slight distortion can give a site a gradient or an asymmetry that the structure's symmetry forbids. Where it makes a site's atoms differ, the largest is given. An NQR line leaves out the hyperfine field of that order, which would split it.", "The remaining notes are on the crystal's structure and ground state.", "r²SCAN puts the magnetic metals Cr, Fe and Co too low in energy beside many of their compounds, so one that has been made can seem unstable, most of all where that element is among its competing phases."], "caution": "Some of these results are doubtful; see the notes after them.", "structure": {"cell": {"a": 4.786, "c": 7.404}, "sites": [["Ta", "4f", "1/3", "2/3", 0.0607], ["Co", "6h", 0.8327, 0.6654, 0.25], ["P", "2a", 0, 0, 0]], "relaxed_in": "r²SCAN", "starting_structure": "a calculated one from the Alexandria database"}, "values": {"sites": {"Ta": {"Vzz_1e21_V_per_m2": -16.1, "asymmetry": 0.0, "isotope": "181Ta", "quadrupole_coupling_size_MHz": 1230, "highest_NQR_line_MHz": 264}, "Co": {"Vzz_1e21_V_per_m2": 1.12, "asymmetry": 0.53, "Vzz_axis": "at right angles to c", "isotope": "59Co", "quadrupole_coupling_size_MHz": 11.4, "highest_NQR_line_MHz": 2.37}, "P": {"Vzz_1e21_V_per_m2": -2.36, "asymmetry": 0.0}}}, "ground_state": {"method": "r²SCAN", "program": "dft", "energy_above_hull_meV_per_atom": 56, "magnetic_order": "ferromagnetic", "kind_of_order_is_decided_in_this_method": false}, "notes_on_the_results": {"notes": ["By Löwdin's projections, Co's d orbitals hold 7.90 electrons, and dxy + dx²−y² − (dxz + dyz)/2 − dz² is +0.09, with z along the axis of Vzz. These counts move charge from anions to cations, so they compare only between sites with like neighbours, and to about 0.03 electron. A positive imbalance makes Vzz more positive, but uneven p orbitals, which aren't counted, often outweigh it.", "At Ta and P, a coarser mesh of k-points may change the gradient by up to a quarter, or by 0.04 × 10²¹ V/m² where it is small.", "The remaining notes are on the crystal's structure and ground state.", "The magnetic order is undecided, since the lowest states are too close to rank with confidence. DFT often gives a metal weak moments that the real one lacks, so this one's may not be real."]}, "run_times": {"this_property": ["r²SCAN single point with electric field gradients, 2 runs (12 atoms, spin-polarised): 22 s (847 k-points) and 30 s (1,521 k-points) on 16 vCPUs (AMD EPYC).", "r²SCAN single point (12 atoms, 847 k-points, spin-polarised): 25 s on 16 vCPUs (AMD EPYC).", "Together these used 21 vCPU-minutes."]}}